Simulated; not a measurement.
{"title": "Diffusion of Be through Os, by vacancies", "series": ["Be in elemental metals, on the host's site", "Guests in Os, on the host's site"], "method": "Plane-wave PAW DFT in our DFT code, in a neutral periodic cell of the ideal crystal, of fixed size, at 0 K, with no zero-point energy or spin–orbit coupling. The learned potential PET-OMat-S 1.0 proposed starting structures, and gives none of the values. r²SCAN relaxed them with quicker settings: a 3×3×2 k-mesh, a smearing of 0.2 eV, coarser grids, larger cores for a host's late metals, and plane waves that fade out around 390 eV. r²SCAN's energies are single points at those structures, on a 6×6×5 mesh (interpolated from a coarser one) with that cutoff at 570 eV and a search for lower electronic and magnetic states, and are extrapolated from a smearing of 0.1 eV to none. PBEsol, RPBE and optB86b-vdW gave single points on the coarse mesh, with spin only where r²SCAN has moments and with those structures stretched to each one's own lattice, and take r²SCAN's correction for the mesh.", "search": "The potential found 7 forms and tried 27 paths between them. r²SCAN then made 8 relaxations, screened the saddles that could matter by single points, and made 4 climbing-image elastic bands, from bent starts. No saddle's vibrations were calculated. The search allows one vacancy, within 4.9 Å of the guest, and at most one host atom on a wrong site, so it leaves out clusters of vacancies. This is diffusion through the perfect lattice, while in a real film grain boundaries are often much faster.", "definitions": "The migration barrier is the highest saddle of the lowest path found on which the guest can travel without end, over the defect's lowest form. The pair has to travel as a whole, so the vacancy must also get round the guest, or leave it and come back. A binding energy is positive where the two attract. The activation energies are the highest saddle over the lone guest on its site, with and without the cost of making the vacancy, and hold at low temperature while few guests are paired. But where a vacancy costs less than the binding energy, most guests on these sites are paired in equilibrium, so the one with equilibrium vacancies counts from the pair, and equals the migration barrier. Clusters aren't allowed for. A guest that prefers another sort of site has to pay that difference too. A removed host atom joins the host. A relaxation volume is by how much the defect would swell the crystal at a fixed shape (which the bulk modulus also assumes), and directions are on the conventional cell's three axes.", "known_errors": "Against measurements, the main method's activation energies were 7% off on average (0.23 eV, and at worst 32% too low, for Pt in Pt) for self-diffusion in 9 metals, and 6% off on average (0.22 eV, and at worst 17% too high, for Al in Zr) for 14 solutes in Ni, W, Ti and Zr. Differences between guests in one host were off by 0.28 eV, which is 74% of their mean size, and 10 of the 11 over 0.3 eV had the right sign. That misses our mark for the differences. The barrier wasn't checked apart from the other terms. In tests, a final mesh 1.6 times as dense moved 9 barriers by 0.01 eV on average (0.4% of their size, and 0.03 eV at most), and 21 vacancies' formation energies by 0.03 eV on average (1.4% of their size, and 0.13 eV at most). Cells of twice the size moved 14 barriers by 0.09 eV on average (3.0% of their size, and 0.39 eV at most), and 12 vacancies' formation energies by 0.07 eV on average (2.3% of their size, and 0.29 eV at most). VASP in our DFT code's place moved 7 barriers by 0.01 eV on average (0.3% of their size, and 0.02 eV at most), and 4 vacancies' formation energies by 0.01 eV on average (0.3% of their size, and 0.02 eV at most). The search can miss a lower path or form. Of 53 routes that a test searched again, twice as hard and with other potentials, 4 ended with a saddle or a resting form over 0.1 eV lower, and 2 with one that much higher, by up to 23% of the barrier. Binding energies are less sure in proportion. The denser mesh moved 7 of them by 0.03 eV on average (9% of their size, and 0.06 eV at most), and the larger cells moved 10 by 0.04 eV (10%, and 0.14 eV at most).", "host": {"name": "Os", "structure": "hexagonal close-packed", "space_group": "P6_3/mmc (194)", "r²SCAN lattice constants, Å": [2.738, 2.738, 4.318], "r²SCAN bulk modulus, GPa": 427, "supercell": "96 sites, at least 10.95 Å from their images"}, "values": {"migration barrier, eV": {"r²SCAN": 2.44, "PBEsol": 2.48, "RPBE": 2.27, "optB86b-vdW": 2.3}, "vacancy's formation energy, eV": {"r²SCAN": 3.27, "PBEsol": 3.48, "RPBE": 3.08, "optB86b-vdW": 3.31}, "activation energy with equilibrium vacancies, eV": {"r²SCAN": 5.43, "PBEsol": 5.68, "RPBE": 5.09, "optB86b-vdW": 5.35}, "binding energy of the lowest pair, eV": {"r²SCAN": 0.29, "PBEsol": 0.28, "RPBE": 0.25, "optB86b-vdW": 0.26}, "activation energy at a fixed concentration of vacancies, eV": {"r²SCAN": 2.16, "PBEsol": 2.2, "RPBE": 2.02, "optB86b-vdW": 2.04}, "r²SCAN binding energy of a pair 4.71 Å apart, partly with the quicker settings, eV": 0.04, "the path's highest hop that moves the guest": {"in which": "the guest moves 2.73 Å", "its top over the lowest pair, eV": {"r²SCAN": 0.48, "PBEsol": 0.55, "RPBE": 0.49, "optB86b-vdW": 0.47}}, "directions": "That barrier is for travel in all three dimensions.", "agreement": "r²SCAN, PBEsol, RPBE and optB86b-vdW put the migration barrier from 2.27 to 2.48 eV, a spread of 9% of r²SCAN's value."}, "rates": {"about": "Each is log₁₀ of a rate in s⁻¹, as ν exp(−E/kT) with that functional's energy. ν is 3 THz, the frequency in a sine-shaped well of the limiting hop's r²SCAN height, length and mass. That leaves out the entropy and the number of equivalent hops, which can add two or more decades, and an error of 0.1 eV is 0.75 decades at 400 °C.", "one pair's passages over the highest saddle": {"100 °C": {"r²SCAN": -20.5, "PBEsol": -21.0, "RPBE": -18.2, "optB86b-vdW": -18.6}, "400 °C": {"r²SCAN": -5.8, "PBEsol": -6.1, "RPBE": -4.5, "optB86b-vdW": -4.8}, "800 °C": {"r²SCAN": 1.0, "PBEsol": 0.8, "RPBE": 1.8, "optB86b-vdW": 1.7}}, "one guest atom's, with equilibrium vacancies": {"100 °C": {"r²SCAN": -60.9, "PBEsol": -64.2, "RPBE": -56.3, "optB86b-vdW": -59.7}, "400 °C": {"r²SCAN": -28.2, "PBEsol": -30.0, "RPBE": -25.6, "optB86b-vdW": -27.6}, "800 °C": {"r²SCAN": -13.0, "PBEsol": -14.2, "RPBE": -11.4, "optB86b-vdW": -12.6}}}, "the lowest form, in r²SCAN": {"form": "The guest is on a site of Os, 0.03 Å from its centre. Empty site: Os (2.7 Å from the guest).", "guest's nearest atoms' distances, Å": {"Os": [2.65, 2.65, 2.66, 2.66, 2.67, 2.71, 2.71, 2.72, 2.72, 2.74, 2.74]}, "guest's Bader charge, e": 1.54, "guest's Bader volume, Å³": 2.6, "guest's moment, μB": 0.0, "relaxation volume, Å³": -6.9, "atoms around the guest (x y z from it, Å)": "Os 0.00 1.56 -2.14; Os -1.35 -0.78 -2.14; Os 0.01 1.52 2.18; Os -1.32 -0.77 2.18; Os 1.36 -0.79 -2.16; Os 1.38 -2.32 0.03; Os 2.71 -0.04 0.03; Os 1.37 2.34 0.05; Os -1.34 -2.36 0.05; Os -1.37 2.37 0.02; Os -2.74 0.00 0.02"}, "the highest saddle, in r²SCAN": {"on a hop in which": "an atom of Os moves 2.63 Å", "that atom's nearest atoms' distances, Å": {"Be": [2.35], "Os": [2.44, 2.54, 2.69, 2.74, 2.8]}, "guest's nearest atoms' distances, Å": {"Os": [2.35, 2.45, 2.46, 2.5, 2.5, 2.64, 2.7, 2.71, 2.72, 2.81]}, "guest's Bader charge, e": 1.58, "guest's Bader volume, Å³": 2.1, "guest's moment, μB": 0.0, "relaxation volume, Å³": -5.9, "atoms around the guest (x y z from it, Å)": "Os 2.05 -0.40 1.08; Os -1.06 -0.91 -2.02; Os -2.46 -0.11 0.15; Os -1.06 2.26 0.16; Os 0.33 1.45 -2.01; Os -0.98 -0.89 2.28; Os 0.37 1.41 2.27; Os 1.70 -0.86 -1.93; Os -1.05 -2.51 0.16; Os 1.72 2.22 0.17; Os 1.66 -2.60 0.10; Os -2.41 1.46 -2.00"}, "path": {"about": "Energies here are r²SCAN's with the quicker settings, over form A, which is the lowest with the final ones. These hops can be repeated without end, and each round advances the guest by 2.16 Å along [0 0 1] on average.", "forms": {"A": {"energy, eV": 0.0, "form": "The guest is on a site of Os, 0.03 Å from its centre. Empty site: Os (2.7 Å from the guest)."}, "B": {"energy, eV": 0.12, "form": "The guest is on a site of Os, 0.08 Å from its centre. Empty site: Os (2.8 Å from the guest)."}}, "hops": [{"from": "A", "to": "B", "in which": "an atom of Os moves 2.63 Å", "top, eV": 2.49}, {"from": "B", "to": "A", "in which": "an atom of Os moves 2.63 Å", "top, eV": 2.49}, {"from": "A", "to": "A", "in which": "the guest moves 2.73 Å", "top, eV": 0.49}]}, "run_times": ["r²SCAN relaxation of the perfect supercell, in our DFT code (96 atoms): 90 s on 16 vCPUs (AMD EPYC).", "r²SCAN single points at the full cutoff, on the fine mesh with a search for lower electronic states, and on the coarse mesh, in our DFT code, 2 runs (95 to 96 atoms): 1,422 to 1,762 s each on 16 vCPUs (AMD EPYC).", "single points in PBEsol, RPBE, optB86b-vdW, in our DFT code, 2 runs (95 to 96 atoms): 238 to 382 s each on 8 vCPUs (AMD EPYC).", "relaxations of a reference crystal or molecule in each functional, in our DFT code, 4 runs (2 atoms): 10 to 21 s each on 8 vCPUs (AMD EPYC).", "a search for forms and paths with the learned potential PET-OMat-S 1.0, which only proposes structures (95 atoms): 163 s on 8 vCPUs (Intel Xeon).", "a stretch of the search for the lowest path, which is many r²SCAN relaxations and elastic bands, in our DFT code (95 atoms): 99 s on one H100.", "r²SCAN single points at the full cutoff, on the fine mesh with a search for lower electronic states, and on the coarse mesh, in our DFT code, 5 runs (95 to 96 atoms): 40 to 62 s each on one H100.", "single points in PBEsol, RPBE, optB86b-vdW, in our DFT code, 2 runs (95 to 96 atoms): 16 to 47 s each on one H100.", "a search for single sites' forms with the learned potential PET-OMat-S 1.0, which only proposes structures, 2 runs (95 to 96 atoms): 40 to 122 s each on 4 vCPUs (AMD EPYC).", "r²SCAN relaxations of one site, in our DFT code, 2 runs (95 to 96 atoms): 135 to 147 s each on 8 vCPUs (AMD EPYC, AMD EPYC 9755)."]}